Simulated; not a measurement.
{"molecule": "TiF3(NH2)", "what": "The cross section and rate for the ionisation of amidotrifluorotitanium by electrons, with its polarisability, in the gas", "formula": "H2F3NTi", "ligands": {"NH2": "amido"}, "about": "Each species is calculated as one molecule in vacuum, in its lowest form found. Molecules are chosen to fill series, and some have never been made.", "series": ["The ions of MF3(NH2), in the gas", "The ions of TiF3X, in the gas", "The ions of TiFₙ(NH2), in the gas", "The ions of TiF₄₋ₙ(NH2)ₙ, in the gas"], "method": {"structure": "The lowest form found of the neutral, a singlet, from starts that the learned potential OrbMol-v2 proposed. It was relaxed in ωB97X-D3(BJ), in PySCF.", "cross_section": "The binary-encounter-Bethe (BEB) model of Kim and Rudd (Phys. Rev. A 50, 3954), a formula with no fitted constant, on the binding and kinetic energies of Hartree–Fock orbitals from PySCF 2.15.1. Those are in def2-TZVP. The level with the largest share (99%) of the orbital that ωB97X-D3(BJ)'s ion lacks is moved to ωB97M-V's vertical ionisation energy, as is any that lies above that, and the others keep Hartree–Fock's energies, which are often too deep. The rates depend strongly on those levels, so they're rougher than the peak. It's the total over all the ions that a collision gives, but leaves out excitation followed by autoionisation. Orbitals of like energies are listed together. Atoms beyond Ne have that basis uncontracted, and SBKJC core potentials, after Huo and Kim (Chem. Phys. Lett. 319, 576). Ionisation from those cores is left out.", "on_G₀W₀'s_levels": "The same sum, on ωB97X-D3(BJ)'s orbitals in that basis, with their binding energies from PySCF's G₀W₀ (density-fitted, by analytic continuation), and with no level moved. Each estimates a band of the photoelectron spectrum, without spin–orbit coupling, though beyond about 20 eV a real band often breaks up into satellites. Levels that DFT puts deeper than 40 eV only keep DFT's energies, and are marked so. A level's make-up is Löwdin's, in the free atoms' orbitals.", "dipole_and_polarisability": "ωB97M-V without its VV10 term, in PySCF, with all electrons in x2c-TZVPPall and diffuse functions. The polarisability is the electronic part alone, from the dipole in small static fields."}, "checks_against_measurements": ["On 1 measured peak cross section of a transition metal's compound, BEB on Hartree–Fock's levels is off by 0.30 Å² (2.0%), but that is too few to judge. BEB on G₀W₀'s levels is off by 9.7%.", "The rates, and the cross sections away from the peak, aren't checked.", "On 23 measured first photoelectron bands of transition metals' compounds (mostly closed shells), G₀W₀ is off by a mean of 0.25 eV (2.6%) and at most 0.7 eV, which passes the limit of 5% that was set beforehand. Their deeper levels aren't checked.", "On 16 measured polarisabilities (of hydrides, halides, three metallocenes and OsO4), ωB97M-V is off by a mean of 0.31 Å³ (3.6%), which passes the limit of 6% that was set beforehand, as do its trends. It had no case like this one, so this counts as unchecked."], "vertical_ionisation_energy_eV": {"ωB97M-V": 10.9, "PBE0-D3(BJ)": 10.8, "r²SCAN-D4": 10.65, "B2GP-PLYP-D3(BJ)": 10.86, "CCSD(T)": 10.94}, "Hartree–Fock_orbitals_[binding_eV,kinetic_eV,electrons]": [[12.2, 43.4, 2, "moved to the ionisation energy"], [16.1, 50.0, 2], [17.3, 83.6, 4], [17.5, 81.1, 2], [18.1, 78.2, 6], [18.6, 79.8, 4], [18.9, 52.3, 2], [18.9, 84.0, 2], [31.1, 51.6, 2], [42.2, 107.8, 6], [54.9, 66.3, 6], [85.1, 37.7, 2], [423.8, 601.8, 2], [715.4, 1013.4, 6]], "BEB_cross_section_Å²": {"12 eV": 0.0974, "15 eV": 0.369, "20 eV": 1.21, "30 eV": 3.63, "50 eV": 6.19, "70 eV": 7.28, "100 eV": 7.78, "200 eV": 7.1, "500 eV": 4.67, "1000 eV": 2.97}, "its_peak": {"eV": 110, "Å²": 7.81}, "BEB_rate_coefficient_for_Maxwellian_electrons_m³_per_s": {"kT = 2 eV": {"value": 5.9e-17, "with_the_methods'_highest_and_lowest_ionisation_energies": [5.8e-17, 6.9e-17]}, "kT = 3 eV": {"value": 5.9e-16, "with_the_methods'_highest_and_lowest_ionisation_energies": [5.8e-16, 6.5e-16]}, "kT = 5 eV": {"value": 5e-15, "with_the_methods'_highest_and_lowest_ionisation_energies": [5e-15, 5.3e-15]}, "kT = 10 eV": {"value": 3.5e-14, "with_the_methods'_highest_and_lowest_ionisation_energies": [3.5e-14, 3.6e-14]}}, "on_G₀W₀'s_levels": {"G₀W₀_levels_[binding_eV,kinetic_eV,electrons,make-up]": [[11.1, 48.2, 2, "82% N 2p"], [14.5, 58.5, 2, "57% N 2p, 24% F 2p"], [14.8, 84.7, 4, "95% F 2p"], [15.1, 85.0, 2, "97% F 2p"], [15.6, 80.2, 6, "85% F 2p"], [15.9, 84.4, 2, "84% F 2p"], [16.2, 85.8, 4, "82% F 2p"], [17.6, 38.3, 2, "61% N 2p, 28% H 1s"], [27.1, 52.4, 2, "62% N 2s, 29% H 1s"], [36.0, 109.5, 6, "90% F 2s"], [46.8, 65.0, 6, "95% Ti 3p", "DFT's"], [71.9, 37.0, 2, "97% Ti 3s", "DFT's"], [392.5, 601.4, 2, "100% N 1s", "DFT's"], [673.7, 1012.9, 6, "100% F 1s", "DFT's"]], "BEB_cross_section_Å²": {"12 eV": 0.0739, "15 eV": 0.348, "20 eV": 1.98, "30 eV": 4.82, "50 eV": 7.71, "70 eV": 8.9, "100 eV": 9.37, "200 eV": 8.4, "500 eV": 5.45, "1000 eV": 3.45}, "its_peak": {"eV": 104, "Å²": 9.38}, "BEB_rate_coefficient_for_Maxwellian_electrons_m³_per_s": {"kT = 2 eV": 6.9e-17, "kT = 3 eV": 7.9e-16, "kT = 5 eV": 7e-15, "kT = 10 eV": 4.6e-14}, "agreement": "Its first level, at 11.07 eV, is 2% above ωB97M-V's vertical ionisation energy. Its peak is 20% above that on Hartree–Fock's levels, and its rate at kT = 3 eV is 33% above theirs."}, "in_ωB97M-V": {"dipole_moment_D": 2.77, "mean_polarisability_Å³": 6.47}, "atoms_in_ωB97X-D3(BJ)_Å": "Ti 0.000 0.000 0.000; F -0.564 1.491 -0.737; F 0.318 0.303 1.709; F 1.459 -0.662 -0.718; N -1.344 -1.261 -0.199; H -2.328 -1.039 -0.266; H -1.190 -2.261 -0.224", "run_times": ["ωB97X-D3(BJ) relaxations of a neutral species, with its vibrations, and its single points in four functionals and with spin–orbit coupling, and its ions at that structure, its Hartree–Fock orbitals and its dipole in small fields, in PySCF (7 atoms): 508 s on 4 vCPUs (AMD EPYC).", "ωB97X-D3(BJ) single points of a neutral and its cation, with the neutral's Hartree–Fock orbitals and G0W0 levels, in PySCF (7 atoms): 69 s on 4 vCPUs (Intel Xeon)."]}